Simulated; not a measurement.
{"formula": "MgSn5Te6", "space_group": "C2/m", "property": "band gap under pressure", "method": {"name": "r²SCAN+rVV10, from cells of slightly less and more volume with the shape and atoms relaxed, at 0 K", "program": "dft", "known_error": "In our tests of r²SCAN on nine mostly stiff crystals without moments, the gap's dE/d ln V was on average 1.0 eV from the measured one and its dE/dP 7 meV per GPa, though a soft crystal's error per GPa can be many times that."}, "notes": ["The slopes leave out spin–orbit coupling, which can change them."], "caution": "The crystal's structure or ground state is in some doubt; see the notes after the results.", "values": {"gap_slope_with_pressure_meV_per_GPa": -77.1, "gap_slope_with_log_volume_eV": 3.61, "least_direct_gap_slope_with_log_volume_eV": 2.81, "hydrostatic_bulk_modulus_GPa": 46.8}, "structure": {"cell": {"a": 7.681, "b": 13.292, "c": 7.7, "beta": 109.5}, "sites": [["Mg", "2a", 0, 0, 0], ["Sn", "2d", 0, 0.5, 0.5], ["Sn", "4g", 0, 0.3329, 0], ["Sn", "4h", 0, 0.166, 0.5], ["Te", "4i", 0.2407, 0, 0.7546], ["Te", "8j", 0.2408, 0.1602, 0.2406]], "relaxed_in": "r²SCAN+rVV10", "starting_structure": "a calculated one from the Alexandria database"}, "ground_state": {"method": "r²SCAN+rVV10", "program": "dft", "energy_above_hull_meV_per_atom": 20, "band_gap_eV": 0.22, "band_gap_with_spin_orbit_eV": 0.17, "magnetic_order": "none"}, "notes_on_the_results": {"notes": ["With 1% less and more volume (steps of 0.01 in ln V), and the shape and atoms relaxed, the pressure changes by +0.48 and −0.46 GPa, which is a bulk modulus of 46.8 GPa. Each 1% of volume changes a by 0.34%, b by 0.33% and c by 0.33%, and the angles too.", "The r²SCAN+rVV10 gap changes by −36 meV when squeezed and by +36 meV when stretched, so dE/d ln V is 3.61 eV and dE/dP is −77.1 meV per GPa.", "The least direct gap changes by −28 meV when squeezed and by +28 meV when stretched, so its dE/d ln V is 2.81 eV and its dE/dP is −60.1 meV per GPa.", "The remaining notes are on the crystal's structure and ground state.", "In r²SCAN+rVV10, a gap as narrow as this crystal's is often half the real one, or less."]}, "run_times": {"this_property": ["r²SCAN+rVV10 relaxation in a fixed cell, 7 runs (12 atoms, 96 k-points): from 11 s (1 step) to 45 s (4 steps) on 16 vCPUs (Intel Xeon), summing to 2.7 min.", "r²SCAN+rVV10 single point with band energies, 3 runs (12 atoms, 4×4×4 k-mesh, bands at 95 k-points): 15 to 19 s each on 16 vCPUs (Intel Xeon), summing to 52 s.", "Together these used 58 vCPU-minutes."]}}